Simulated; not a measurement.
{"formula": "SrY2Zn3", "space_group": "P4/mmm", "property": "Bader charges", "method": {"name": "r²SCAN, with Bader's analysis of the density", "program": "our DFT code", "known_error": "In our tests on over 100 crystals, our DFT code's and VASP's mean charges of an element differed by 0.01 e in the median, and by about 0.3 e at most, in perchlorates, where our DFT code's match a calculation with all the electrons."}, "notes": ["A Bader charge is not an oxidation state: in a salt it's usually smaller, and in an alloy it also counts how the atoms share the space.", "Our own script averages the atoms' charges, and gives any maximum of the density on a bond between two like atoms of a non-metal or metalloid to those atoms.", "Electrons between the atoms, as in an electride, count as an atom's unless the density has a maximum there."], "structure": {"cell": {"a": 3.657, "c": 11.017}, "sites": [["Sr", "1a", 0, 0, 0], ["Y", "2g", 0, 0, 0.3417], ["Zn", "1d", 0.5, 0.5, 0.5], ["Zn", "2h", 0.5, 0.5, 0.1977]], "relaxed_in": "r²SCAN", "starting_structure": "a calculated one from the Alexandria database"}, "values": {"mean_charges_e": {"Sr": 1.23, "Y": 1.48, "Zn": -1.4}, "mean_basin_volumes_Å3": {"Sr": 21.3, "Y": 17.9, "Zn": 30.1}}, "ground_state": {"method": "r²SCAN", "program": "our DFT code", "energy_above_hull_meV_per_atom": 46, "magnetic_order": "none"}, "run_times": {"this_property": ["Our DFT code, r²SCAN single point with Bader charges (6 atoms, 588 k-points): 16 s on 4 vCPUs (AMD EPYC)."]}}